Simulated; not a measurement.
{"formula": "FeSi", "space_group": "P2_13", "property": "relaxed structure and ground state", "method": {"name": "AM05", "program": "VASP 6.6.1", "in_general": "The crystal is relaxed with density functional theory in VASP, a plane-wave PAW code, using AM05, a GGA functional, with spin. DFT starts from a learned potential's guess (PET-MAD or PET-OMat) where that lies near the starting structure, and from the starting structure too where the guess goes far. A few collinear magnetic orders are tried wherever a moment survives, and the relaxation keeps the starting symmetry unless such an order lowers it. All this is at 0 K, for perfectly ordered crystals, without zero-point energy, spin–orbit coupling, a Hubbard U or long-range dispersion forces. VASP gives the energies, forces and stresses, and our own optimiser moves the atoms and the cell, with the stress corrected for the finite cutoff."}, "structure": {"cell": {"a": 4.396}, "sites": [["Fe", "4a", 0.1124, 0.1124, 0.1124], ["Si", "4a", 0.4086, 0.4086, 0.4086]], "relaxed_in": "AM05", "starting_structure": "a calculated one from the Materials Project", "before_relaxation": {"space_group": "P2_13", "cell": {"a": 4.402}, "sites": [["Fe", "4a", 0.1131, 0.1131, 0.1131], ["Si", "4a", 0.4087, 0.4087, 0.4087]]}}, "values": {"volume_Å3_per_atom": 10.62, "density_g_per_cm3": 6.56, "formation_energy_eV_per_atom": -0.675, "band_gap_eV": 0.12, "least_direct_gap_eV": 0.15, "magnetic_order": "none"}, "notes_on_the_results": {"notes": ["Relaxed FeSi: space group P2_13, 8 atoms in the primitive cell, 10.62 Å³ per atom, 6.56 g/cm³", "Neighbours: Fe has 7 Si (1 at 2.25, 3 at 2.29 and 3 at 2.46 Å) and 6 Fe at 2.70 Å. Si has 7 Fe (1 at 2.25, 3 at 2.29 and 3 at 2.46 Å). The shortest Si–Si distance is 2.72 Å.", "Formation energy: −0.675 eV per atom, from hcp Fe (space group P6_3/mmc, antiferromagnetic in AM05, unlike the real metal; AM05 puts this form 46 meV per atom lower than bcc Fe) and Si (space group Fd-3m).", "Magnetism: no moments. No lower state came from starting with parallel or opposed spins.", "Band gap (AM05): 0.12 eV, indirect, from a point near k = (0.29, 0.1, 0.1) to a point near k = (0.34, 0, 0.21). At their nearest, the two edges' k-points lie 0.23 Å⁻¹ apart. The least direct gap is 0.15 eV, at a point near k = (0.38, 0.14, 0.05). Here k is in the reciprocal axes of the conventional cell."]}, "run_times": {"this_calculation": ["VASP, AM05 single point, 10 runs (8 atoms): from 14 s (108 k-points, light settings) to 1.9 min (250 k-points, spin-polarised, light settings) on 16 vCPUs, summing to 5.9 min.", "VASP, AM05 single point, 9 runs (16 atoms, spin-polarised, light settings): from 53 s (4×4×4 k-mesh) to 3.0 min (128 k-points) on 32 vCPUs, summing to 14 min.", "The learned potential PET-OMat, finite-difference Hessian to precondition DFT's relaxation, 3 runs (8 atoms): 8 to 14 s each on 4 vCPUs, summing to 36 s.", "VASP, AM05 relaxation, 3 runs (8 atoms): from 52 s (108 k-points, 3 steps) to 3.0 min (250 k-points, spin-polarised, 7 steps) on 16 vCPUs, summing to 6.7 min.", "VASP, AM05 single point with band energies (8 atoms, 250 k-points, bands at 152 k-points): 75 s on 16 vCPUs (AMD EPYC).", "Together these used 11 vCPU-hours."]}}